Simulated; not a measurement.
{"formula": "YbPtO3", "space_group": "Cmcm", "property": "magnetic ground state among collinear orders", "method": {"name": "r²SCAN", "program": "dft", "known_error": "On compounds of Ce, Yb and the actinides in our tests, it told rightly whether a magnet has a net moment or is an antiferromagnet in 29 of 41, and gave moments to 30 of 43 that have no magnetic order. Its competing phases and elements may have used any of our builds. Put on one zero, their energies agreed within 0.13 meV per atom in nine of ten, but about one magnetic run in fifty ended in another state."}, "notes": ["The moments are spins alone, and a site's is that within a sphere whose radius is about 0.4 of its atom's shortest bond.", "A label such as O2 counts that element's sites, in the structure's order.", "The values with spin–orbit coupling rest on a further run, with no atom moved and the spins started along c. All the others leave it out.", "r²SCAN binds trivalent Yb too weakly, by about 0.6 eV for each Yb atom beyond its usual error, and divalent YbCl₂ by 0.4, in our tests against measurement. It also puts Yb's filled 4f levels too high, which narrows the gap of a compound of divalent Yb or closes it.", "r²SCAN can give a metal moments that are too large, or that the real one lacks, and can choose the wrong order."], "caution": "Some of these results are doubtful; see the notes after them.", "structure": {"cell": {"a": 3.304, "b": 9.773, "c": 7.182}, "sites": [["Yb", "4c", 0, 0.2493, 0.25], ["Pt", "4a", 0, 0, 0], ["O", "4c", 0, 0.9081, 0.25], ["O", "8f", 0, 0.3658, 0.5471]], "relaxed_in": "r²SCAN", "starting_structure": "a calculated one from the Alexandria database"}, "values": {"magnetic_order": "antiferromagnetic", "kind_of_order_is_decided_in_this_method": true, "net_moment_μB_per_formula_unit": 0.0, "site_moments_μB": {"Yb": [0.56, -0.56], "Pt": [0.26, -0.26], "O2": [0.08, -0.08]}, "with_spin_orbit": {"sizes_of_spin_moments_μB": {"Yb": 0.43, "Pt": 0.24}}, "without_it_on_the_same_k_points": {"sizes_of_spin_moments_μB": {"Yb": 0.57, "Pt": 0.26}}, "list_of_orders": [{"order": "the ground state's order (spins opposed in none of the Pt–Pt pairs at 3.30 Å, none at 3.59 Å, all at 5.16 Å and all of the Pt–Yb pairs at 3.03 Å)", "energy_meV_per_magnetic_atom": -16.5}, {"order": "spins opposed in none of the Pt–Pt pairs at 3.30 Å, all at 3.59 Å, all at 5.16 Å and half of the Pt–Yb pairs at 3.03 Å", "energy_meV_per_magnetic_atom": -15.7}, {"order": "spins opposed in none of the Pt–Pt pairs at 3.30 Å, none at 3.59 Å, all at 5.16 Å and none of the Pt–Yb pairs at 3.03 Å", "energy_meV_per_magnetic_atom": -11.3}, {"order": "Pt opposed to Yb (spins opposed in none of the Pt–Pt pairs at 3.30 Å, none at 3.59 Å, none at 5.16 Å and all of the Pt–Yb pairs at 3.03 Å)", "energy_meV_per_magnetic_atom": -6.4}, {"order": "parallel spins", "energy_meV_per_magnetic_atom": 0}, {"order": "spins opposed in all of the Pt–Pt pairs at 3.30 Å, none at 3.59 Å, half at 5.16 Å and none of the Pt–Yb pairs at 3.03 Å", "energy_meV_per_magnetic_atom": 22}]}, "ground_state": {"method": "r²SCAN", "program": "dft", "energy_above_hull_meV_per_atom": 250}, "notes_on_the_results": {"notes": ["By their coarse meshes of k-points, the list's energies can be several meV off.", "Another structure of this formula, one built by analogy with a form of YbNiO₃, in space group Pnma, lies 22 meV per atom below the crystal.", "Spins are parallel out to 3.30 Å, and opposed in all of the Yb–Yb pairs at 3.95 Å and in all at 5.16 Å. The spins form alternating (011) layers, 2.9 Å apart.", "This is the lowest state found from 12 collinear starts. The list's distances and energies, per Yb, are from rougher runs with fewer k-points, on the structure relaxed from parallel spins. With the two compared states relaxed and with the full k-points, this state lies 16.3 meV per Yb below parallel spins. The list leaves out further states, from −3.5 up.", "With an open 4f shell on Yb, the crystal may really have a gap: in our tests r²SCAN left none in NaYbS₂, to which HSE06 gave 2.2 eV."]}}